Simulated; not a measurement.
{"title": "On amorphous AlF₃, Hacac hands one acac to one Al atom, and leaves with one of the surface's halogen atoms", "sort": "barrier of a ligand exchange", "process": "A model of a step in thermal atomic layer etching. Materials and reagents are varied systematically, so this pair needn't be a known or workable etch.", "equation": "F* + Hacac → acac* + HF", "notation": "A star marks what is bound to the surface. Each gas is the one written molecule, though some would condense or form dimers, as those of Al and Ga do strongly. acac is acetylacetonate.", "surface": "amorphous AlF₃. The reacting atom is one of the top Al atoms, chosen for its low coordination. It starts with 5 F as neighbours, of which 1 F is terminal. Only paths that hand the ligand to that atom were searched.", "series": [{"series": "On fluorides and fluorinated surfaces, Hacac hands one acac to a metal atom, and leaves with one of the surface's halogen atoms", "what_changes": "the surface", "here": "amorphous AlF₃"}, {"series": "On surfaces of AlF₃, Hacac hands one acac to a metal atom, and leaves with one of the surface's halogen atoms", "what_changes": "the face or the site", "here": "amorphous AlF₃"}, {"series": "On amorphous AlF₃, HL hands one L to one Al atom, and leaves with one of the surface's halogen atoms", "what_changes": "the ligand L", "here": "acac"}], "method": {"slab": "The slab is the lowest of 16 melts that were quenched within about 25 ps by the learned potential PET-MAD with D3(BJ). Both its sides were relaxed in r²SCAN+rVV10 before its lowest atoms were held. For this record DFT relaxed all but the 46 held atoms of the slab's 104 (Al₂₆F₇₈), in a periodic cell of 11.80 by 11.80 Å at 90° (1.39 nm²) that is 27.5 Å high.", "dft": "Plane-wave PAW DFT, with a cutoff of 570 eV (around which the plane waves fade out), the Γ point alone, Gaussian smearing of 0.02 eV and a dipole correction. Each gas is one molecule in a box, at the same cutoff. Structures were converged on r²SCAN+rVV10's own forces, to 0.03 eV/Å unless a doubt says otherwise, by our optimiser, in which a learned potential only chooses the next point. Each energy is then a single point with a search for lower electronic states, magnetic ones included. The values in HSE06-D3(BJ), rev-vdW-DF2, RPBE and ωB97M-V are such single points on r²SCAN+rVV10's structures, and not those methods' own minima or saddles. RPBE has no dispersion term, so can put a state that dispersion binds, as it does a large adsorbed molecule, far too high.", "search": "Paths were searched with the potential PET-MAD (PET-MAD-S 1.6, learned from r²SCAN without spin), with D3(BJ) added. From 30 choices of reacting atoms it relaxed 321 poses with the bonds half made, tried to climb from 50 of them to saddles, and drove the bonds from 52 other starts, and found 11 paths, repeats included. The choices were of these sorts: H goes to a terminal F of the same Al atom; H goes to a bridging F of the same Al atom; H goes to a bridging F that isn't bonded to that Al atom. 3 of the lowest paths were then tried in DFT. The record gives one that runs downhill from the gas if there is one, and otherwise the lowest, preferring those without side reactions. Each saddle has a negative curvature in DFT, and was followed down on both sides. A lower path, or another reaction altogether, may exist. Any barrier between the gas and the path's start wasn't searched for in DFT. Where a path's products lie above its saddle, it was ranked mostly by their energy in the potential. The potential also searched for deeper bound states, from about 30 starts in which the ligand had already passed. By the potential, none was deep enough for its rise to the products to exceed the path's largest.", "zero_point_terms": "They are harmonic, from the vibrations of 12 atoms at and around the reacting bonds, with all the others held. None is given for a value whose free molecule isn't wholly among those atoms.", "warnings": "The optimiser's points go through the program's interface for dynamics, which can warn of a trajectory's energy whenever the search jumps to an unrelated structure. A real change of electronic state at a given structure shows against its single point, and is then listed as a doubt."}, "known_errors": ["This sort missed our check against the temperatures at which chlorosilanes begin to exchange Cl for F on fluoride powders, which tests only an order. Over 14 cases, the path's highest point over the free reagent in r²SCAN+rVV10 put 16 of 22 like pairs (73%) in the measured order, where the mark was 75% and chance gives 50%. No other reagent or sort of surface was tested. Si(CH₃)₄, which doesn't react, lay above SiCl₄ on 5 of the 5 fluorides that have both values, where the mark was 5 of 6. No single step's measured barrier was found.", "A search with twice the effort and another seed led DFT to a highest saddle or a product over 0.1 eV lower in 8 of 28 repeated cases (by up to 1.19 eV), and to another sort of outcome in 3. On bare oxides alone, it found a lower one in 4 of 7. A finer k-mesh changed 14 cases' energies by 0.003 eV on average (0.4% of their mean size), and by at most 0.01.", "Molecules and crystals passed our check of the changes between like cases, against measured or tabulated enthalpies, which include the vibrations that these energies lack. r²SCAN+rVV10's mean errors, with their shares of the enthalpies' mean size, were 0.17 eV (5%) for 19 sublimations of halides, 0.10 eV (9%) for 13 gaseous dimers and adducts, 0.31 eV (33%) for 9 gas reactions that each exchange two to four F for Cl (half of it from InF₃ alone) and 0.33 eV (35%) for 4 reactions that form gaseous acetylacetonates. In the first two groups its values mostly lie above the enthalpies. On r²SCAN+rVV10's structures the four shares were 4, 8, 50 and 52% in HSE06-D3(BJ); 11, 10, 39 and 46% in rev-vdW-DF2; 43, 42, 41 and 53% in RPBE; 4, 5, 35 and 24% in ωB97M-V.", "Energies are electronic ones, extrapolated to no smearing, with no zero-point, thermal or entropy terms and no spin–orbit coupling. They hold for this slab and coverage, and the slab's size wasn't varied for this case."], "doubts": ["An amorphous surface has many unlike sites, and this is one site of one small model.", "Some of these results are doubtful; see the notes after them."], "reacting_bonds": {"site_and_mechanism": "H goes to a bridging F of the same Al atom", "bonds_to_form": ["O106–Al17", "H105–F95"], "bonds_to_break": ["H105–O112"], "bonds_free_to_break_or_stay": ["F95–Al17"]}, "outcome": "Two saddles were found on the path. The step's largest rise is from the adsorbed complex to the products apart.", "values": [{"quantity": "barrier", "definition": "The energy of saddle 2 less that of the adsorbed complex. It's the path's largest rise from a minimum to a later saddle. The path itself starts 1.67 eV above the latter, and no barrier between those two was calculated.", "eV": {"r²SCAN+rVV10": 1.68, "HSE06-D3(BJ)": 1.55, "rev-vdW-DF2": 1.52, "RPBE": 1.24, "ωB97M-V": 1.64}, "agreement": "The slab's 4 methods with dispersion span 0.16 eV, or 10% of r²SCAN+rVV10's value.", "zero_point_term_to_add_eV": {"r²SCAN+rVV10": -0.08}}, {"quantity": "saddle's energy from the gas", "definition": "The energy of saddle 2 less that of the reactants apart. It's negative where the saddle lies below the gas's level.", "eV": {"r²SCAN+rVV10": -0.54, "HSE06-D3(BJ)": -0.53, "rev-vdW-DF2": -0.41, "RPBE": 0.22, "ωB97M-V": -0.55}, "agreement": "The slab's 4 methods with dispersion agree on the sign, and span 0.14 eV, or 26% of r²SCAN+rVV10's value. RPBE, without dispersion, has the opposite sign to r²SCAN+rVV10."}, {"quantity": "reverse barrier", "definition": "The energy of saddle 2 less that of the path's end. It's the largest such rise on the way back from the path's end.", "eV": {"r²SCAN+rVV10": 0.55, "HSE06-D3(BJ)": 0.57, "rev-vdW-DF2": 0.57, "RPBE": 0.46, "ωB97M-V": 0.5}, "agreement": "The slab's 4 methods with dispersion span 0.07 eV, or 13% of r²SCAN+rVV10's value.", "zero_point_term_to_add_eV": {"r²SCAN+rVV10": 0.0}}, {"quantity": "largest rise", "definition": "Each method's own largest rise from one state to a later one, between the reactants and the products, among the states that it calculated. In r²SCAN+rVV10 it's from the adsorbed complex to the products apart.", "eV": {"r²SCAN+rVV10": 2.98, "HSE06-D3(BJ)": 2.63, "rev-vdW-DF2": 2.56, "RPBE": 1.84, "ωB97M-V": 2.82}, "agreement": "The slab's 4 methods with dispersion span 0.42 eV, or 14% of r²SCAN+rVV10's value.", "zero_point_term_to_add_eV": {"r²SCAN+rVV10": -0.13}}, {"quantity": "adsorption energy", "definition": "The energy of the adsorbed complex less that of the reactants apart. It's negative where the gas binds, before it reacts. Only places near the reacting sites were searched.", "eV": {"r²SCAN+rVV10": -2.22, "HSE06-D3(BJ)": -2.09, "rev-vdW-DF2": -1.93, "RPBE": -1.02, "ωB97M-V": -2.19}, "agreement": "The slab's 4 methods with dispersion agree on the sign, and span 0.29 eV, or 13% of r²SCAN+rVV10's value. RPBE, without dispersion, has the same sign as r²SCAN+rVV10."}, {"quantity": "reaction energy", "definition": "The energy of the products apart less that of the reactants apart. It's negative where the step releases energy. The surface after was relaxed from this path's end, and may not be in its lowest form.", "eV": {"r²SCAN+rVV10": 0.76, "HSE06-D3(BJ)": 0.54, "rev-vdW-DF2": 0.63, "RPBE": 0.82, "ωB97M-V": 0.64}, "agreement": "The slab's 4 methods with dispersion agree on the sign, and span 0.22 eV, or 29% of r²SCAN+rVV10's value. RPBE, without dispersion, has the same sign as r²SCAN+rVV10."}, {"quantity": "reaction energy before anything leaves", "definition": "The energy of the path's end less that of the reactants apart.", "eV": {"r²SCAN+rVV10": -1.09, "HSE06-D3(BJ)": -1.1, "rev-vdW-DF2": -0.98, "RPBE": -0.23, "ωB97M-V": -1.05}, "agreement": "The slab's 4 methods with dispersion agree on the sign, and span 0.12 eV, or 11% of r²SCAN+rVV10's value. RPBE, without dispersion, has the same sign as r²SCAN+rVV10."}, {"quantity": "desorption energy of what leaves", "definition": "The energy of the products apart less that of the path's end. It includes the surface's relaxation afterwards, and no barrier to it was searched for.", "eV": {"r²SCAN+rVV10": 1.85, "HSE06-D3(BJ)": 1.64, "rev-vdW-DF2": 1.61, "RPBE": 1.05, "ωB97M-V": 1.69}, "agreement": "The slab's 4 methods with dispersion agree on the sign, and span 0.24 eV, or 13% of r²SCAN+rVV10's value. RPBE, without dispersion, has the same sign as r²SCAN+rVV10.", "zero_point_term_to_add_eV": {"r²SCAN+rVV10": -0.05}}, {"quantity": "reaction energy once the surface has settled", "definition": "The same equation's energy, with the surface after in the lowest form that a separate search found for the ligand on that atom. It was relaxed by DFT, at a cutoff of 570 eV throughout, and no path to it was calculated. This record's doubts don't cover that form.", "eV": {"r²SCAN+rVV10": -0.47, "rev-vdW-DF2": -0.38, "RPBE": 0.07, "HSE06-D3(BJ)": -0.45, "ωB97M-V": -0.57}, "agreement": "The slab's 4 methods with dispersion agree on the sign, and span 0.19 eV, or 40% of r²SCAN+rVV10's value. RPBE, without dispersion, has the opposite sign to r²SCAN+rVV10."}], "rate_constants": {"about": "log₁₀ of rates in s⁻¹ over one saddle at one site, by harmonic transition-state theory. Each takes its method's energies, and r²SCAN+rVV10's quantum vibrations of the atoms that the zero-point terms cover, with those under 50 cm⁻¹ raised to that. The spread is that of the methods with dispersion. It isn't the whole error, since tunnelling, other paths, anharmonic motion and the other atoms' entropy are left out. None is given where a barrier is too low for the theory, or from a molecule that the method binds by under 3kT. They haven't been checked against measurements, and aren't rates of growth or etching.", "tables": [{"of": "From the adsorbed complex over saddle 2. The molecule can desorb instead, so this doesn't rank gases by how readily they react. The products lie above this saddle, so the whole step can be far slower.", "rates": [{"celsius": 150, "log10_per_second": {"r²SCAN+rVV10": -6.0, "HSE06-D3(BJ)": -4.5, "rev-vdW-DF2": -4.1, "RPBE": -0.8, "ωB97M-V": -5.5}, "spread_in_decades": 1.9}, {"celsius": 250, "log10_per_second": {"r²SCAN+rVV10": -2.3, "HSE06-D3(BJ)": -1.0, "rev-vdW-DF2": -0.7, "RPBE": 2.0, "ωB97M-V": -1.8}, "spread_in_decades": 1.6}, {"celsius": 350, "log10_per_second": {"r²SCAN+rVV10": 0.3, "HSE06-D3(BJ)": 1.3, "rev-vdW-DF2": 1.6, "RPBE": 3.8, "ωB97M-V": 0.6}, "spread_in_decades": 1.3}]}, {"of": "Backwards from the path's end over saddle 2. The molecule can desorb instead, so this doesn't rank gases by how readily they react.", "rates": [{"celsius": 150, "log10_per_second": {"r²SCAN+rVV10": 6.4, "HSE06-D3(BJ)": 6.2, "rev-vdW-DF2": 6.1, "RPBE": 7.5, "ωB97M-V": 7.0}, "spread_in_decades": 0.9}, {"celsius": 250, "log10_per_second": {"r²SCAN+rVV10": 7.7, "HSE06-D3(BJ)": 7.6, "rev-vdW-DF2": 7.5, "RPBE": 8.6, "ωB97M-V": 8.2}, "spread_in_decades": 0.7}, {"celsius": 350, "log10_per_second": {"r²SCAN+rVV10": 8.6, "HSE06-D3(BJ)": 8.5, "rev-vdW-DF2": 8.5, "RPBE": 9.4, "ωB97M-V": 9.0}, "spread_in_decades": 0.5}]}]}, "notes": ["Where two minima follow each other on the path, the saddle between them wasn't located. They can differ in conformation or in bonding.", "The potential also found a route to the products apart with no saddle, whose top it puts at +0.2 eV, so the gas may be able to leave without crossing this one."], "states": {"about": "All of these are r²SCAN+rVV10's, unless a key names another method. An atom's number is its place in the cell, and a bonded neighbour is any atom within about 1.3 times the sum of the covalent radii, which at a saddle can be a mere contact. Energies count from the surface before the step, with any arriving gas far away. An imaginary wavenumber is from DFT's curvature along a direction that the optimiser's model gave, so its size is a lower limit. Stiff vibrations are the harmonic ones above 1300 cm⁻¹, of the atoms around the reacting bonds alone. A slab's gap and edges are those of the whole thin slab at its k-points, surface states and underside included, so they aren't the material's own. Where a molecule has no bound empty level, its LUMO is a state of its box. The dipole is the whole cell's, and is positive where its positive end is on top.", "in_order": [{"state": "the surface before the step", "is": "a minimum", "lengths_Å": {"F95–Al17": 1.86}, "bonded_neighbours_Å": {"Al17": "F99 1.64, F79 1.80, F37 1.80, F102 1.83, F95 1.86", "F95": "Al14 1.85, Al17 1.86"}, "bader_charges_e": {"Al17": 2.64, "F95": -0.89}, "gap_eV": {"r²SCAN+rVV10": 6.56, "HSE06-D3(BJ)": 7.94}, "band_edges_from_the_vacuum_eV": {"r²SCAN+rVV10": {"highest_filled": -9.36, "lowest_empty": -2.8}, "HSE06-D3(BJ)": {"highest_filled": -10.57, "lowest_empty": -2.63}}, "dipole_e_Å": 0.62}, {"state": "the arriving gas", "is": "a molecule of C₅H₈O₂", "lengths_Å": {"H105–O112": 1.03}, "stiff_vibrations_per_cm": [1336, 1555, 1634, 2609], "bonded_neighbours_Å": {"H105": "O112 1.03", "O106": "C107 1.25", "O112": "H105 1.03, C110 1.31"}, "bader_charges_e": {"H105": 0.64, "O106": -1.2, "O112": -1.2}, "homo_lumo_gap_eV": {"r²SCAN+rVV10": 4.08, "HSE06-D3(BJ)": 4.96}}, {"state": "the adsorbed complex", "is": "a minimum off the path, the lowest that was found with the gas whole, which may lie at another site", "energy_eV": -2.22, "lengths_Å": {"H105–O112": 0.99, "O106–Al19": 1.86, "C107–Al19": 2.93}, "stiff_vibrations_per_cm": [1354, 1499, 1526, 3217], "bonded_neighbours_Å": {"Al19": "F40 1.79, F27 1.79, F71 1.80, F58 1.81, F74 1.85, O106 1.86", "H105": "O112 0.99", "O106": "C107 1.30, Al19 1.86", "C107": "O106 1.30, C109 1.40, C108 1.48", "O112": "H105 0.99, C110 1.31"}, "bader_charges_e": {"Al19": 2.65, "H105": 0.65, "O106": -1.34, "C107": 0.76, "O112": -1.17, "sum over the atoms from the gas": 0.06}, "gap_eV": {"r²SCAN+rVV10": 3.87, "HSE06-D3(BJ)": 4.72}, "dipole_e_Å": 1.91, "other_bonds_since_the_reactants": "Al19–O106 formed"}, {"state": "the path's start", "is": "a minimum", "energy_eV": -0.55, "lengths_Å": {"O106–Al17": 3.26, "H105–F95": 3.11, "H105–O112": 1.04, "F95–Al17": 1.85}}, {"state": "intermediate 1", "is": "a minimum", "energy_eV": -0.76, "lengths_Å": {"O106–Al17": 1.8, "H105–F95": 1.71, "H105–O112": 0.98, "F95–Al17": 3.59}}, {"state": "saddle 1", "is": "a saddle", "energy_eV": -0.62, "lengths_Å": {"O106–Al17": 1.78, "H105–F95": 1.45, "H105–O112": 1.0, "F95–Al17": 4.03}, "angles_deg": {"F95–Al17–O106": 90, "O112–H105–F95": 157, "Al17–F95–H105": 62}, "imaginary_wavenumber_per_cm": 38, "stiff_vibrations_per_cm": [1386, 1468, 1560, 3104], "bonded_neighbours_Å": {"Al17": "F99 1.67, F37 1.80, F102 1.81, F79 1.97, O106 1.78", "F95": "Al14 1.71", "H105": "O112 1.00", "O106": "C107 1.28, Al17 1.78", "O112": "H105 1.00, C110 1.30"}, "bader_charges_e": {"Al17": 2.64, "F95": -0.86, "H105": 0.69, "O106": -1.37, "O112": -1.22}, "gap_eV": {"r²SCAN+rVV10": 3.73, "HSE06-D3(BJ)": 4.61}, "dipole_e_Å": 1.83}, {"state": "intermediate 2", "is": "a minimum", "energy_eV": -0.96, "lengths_Å": {"O106–Al17": 1.87, "H105–F95": 1.4, "H105–O112": 1.04, "F95–Al17": 3.54}, "other_bonds_since_the_reactants": "Al17–O112 formed"}, {"state": "intermediate 3", "is": "a minimum", "energy_eV": -0.96, "lengths_Å": {"O106–Al17": 1.83, "H105–F95": 1.37, "H105–O112": 1.06, "F95–Al17": 3.71}, "other_bonds_since_the_reactants": "Al17–O112 formed, and Al17–F79 parted"}, {"state": "saddle 2", "is": "a saddle", "energy_eV": -0.54, "lengths_Å": {"O106–Al17": 1.83, "H105–F95": 0.98, "H105–O112": 1.83, "F95–Al17": 3.91}, "angles_deg": {"F95–Al17–O106": 109, "O112–H105–F95": 140, "Al17–F95–H105": 24}, "imaginary_wavenumber_per_cm": 507, "stiff_vibrations_per_cm": [1382, 1557, 3012], "bonded_neighbours_Å": {"Al17": "F99 1.67, F102 1.79, F37 1.83, O106 1.83, O112 1.84", "F95": "H105 0.98, Al14 1.90", "H105": "F95 0.98", "O106": "C107 1.27, Al17 1.83", "O112": "C110 1.30, Al17 1.84"}, "bader_charges_e": {"Al17": 2.63, "F95": -0.81, "H105": 0.77, "O106": -1.32, "O112": -1.35}, "gap_eV": {"r²SCAN+rVV10": 3.91, "HSE06-D3(BJ)": 4.77}, "dipole_e_Å": 1.76, "other_bonds_since_the_reactants": "Al17–F79 parted"}, {"state": "the path's end", "is": "a minimum", "energy_eV": -1.09, "lengths_Å": {"O106–Al17": 1.84, "H105–F95": 1.12, "H105–O112": 3.3, "F95–Al17": 4.46}, "stiff_vibrations_per_cm": [1366, 1395, 1503, 1557], "bonded_neighbours_Å": {"Al17": "F99 1.67, F102 1.81, F37 1.85, O112 1.79, O106 1.84", "F95": "H105 1.12, Al14 1.82", "H105": "F95 1.12, F79 1.18", "O106": "C107 1.28, Al17 1.84", "O112": "C110 1.30, Al17 1.79"}, "bader_charges_e": {"Al17": 2.62, "F95": -0.81, "H105": 0.74, "O106": -1.34, "O112": -1.36}, "gap_eV": {"r²SCAN+rVV10": 3.85, "HSE06-D3(BJ)": 4.71}, "dipole_e_Å": 1.61, "other_bonds_since_the_reactants": "Al17–O112 and F79–H105 formed, and Al17–F79 parted"}, {"state": "the surface after the step", "is": "a minimum", "lengths_Å": {"O106–Al17": 1.84}, "stiff_vibrations_per_cm": [1399, 1554], "bonded_neighbours_Å": {"Al17": "F99 1.67, F102 1.81, F37 1.86, O112 1.78, O106 1.84", "O106": "C107 1.28, Al17 1.84", "O112": "C110 1.29, Al17 1.78"}, "bader_charges_e": {"Al17": 2.62, "O106": -1.34, "O112": -1.36}, "gap_eV": {"r²SCAN+rVV10": 3.85, "HSE06-D3(BJ)": 4.7}, "band_edges_from_the_vacuum_eV": {"r²SCAN+rVV10": {"highest_filled": -6.37, "lowest_empty": -2.52}, "HSE06-D3(BJ)": {"highest_filled": -6.87, "lowest_empty": -2.17}}, "dipole_e_Å": 1.4, "other_bonds_since_the_reactants": "Al17–O112 formed, and Al17–F79 parted"}, {"state": "the leaving gas", "is": "a molecule of HF", "lengths_Å": {"H105–F95": 0.92}, "stiff_vibrations_per_cm": [4093], "bonded_neighbours_Å": {"F95": "H105 0.92", "H105": "F95 0.92"}, "bader_charges_e": {"F95": -0.72, "H105": 0.72}, "homo_lumo_gap_eV": {"r²SCAN+rVV10": 9.74, "HSE06-D3(BJ)": 10.74}}]}, "structures": {"about": "Positions in Å of the reacting groups and the atoms that hold them, with the vacuum along +z. The minima and saddles are r²SCAN+rVV10's. The slab is periodic in its plane, so two bonded atoms may be printed a cell apart.", "the path's start": "Al14 8.88 19.62 13.19; Al17 8.90 16.93 15.04; F37 7.12 16.92 14.74; F79 10.69 17.07 14.84; F95 8.93 18.76 14.81; F99 8.89 16.21 16.51; F102 8.98 15.68 13.68; H105 7.04 20.32 16.73; O106 7.48 18.97 17.15; C107 6.49 18.63 17.85; C108 6.50 17.26 18.47; C109 5.38 19.50 18.04; C110 5.36 20.73 17.42; C111 4.23 21.69 17.50; O112 6.37 21.12 16.67; H113 7.46 17.10 18.97; H114 6.45 16.51 17.68; H115 5.68 17.12 19.17; H116 4.54 19.19 18.65; H117 3.54 21.43 18.30; H118 3.66 21.67 16.56; H119 4.61 22.70 17.64", "saddle 1": "Al14 8.85 19.81 13.21; Al17 8.70 15.85 15.14; F37 7.23 16.86 14.90; F79 10.37 16.85 14.79; F95 8.95 19.86 14.92; F99 8.09 14.30 15.26; F102 8.86 15.61 13.35; H105 8.93 19.26 16.23; O106 9.17 15.93 16.86; C107 10.09 16.09 17.72; C108 10.60 14.85 18.38; C109 10.65 17.34 18.04; C110 10.20 18.52 17.48; C111 10.99 19.78 17.50; O112 9.03 18.53 16.91; H113 11.04 14.20 17.62; H114 9.75 14.31 18.80; H115 11.33 15.06 19.16; H116 11.52 17.36 18.68; H117 11.82 19.72 18.20; H118 10.36 20.63 17.73; H119 11.43 19.95 16.51", "saddle 2": "Al14 8.91 19.75 13.15; Al17 8.25 15.63 15.46; F37 7.00 16.62 14.55; F79 10.63 17.32 14.91; F95 9.14 19.41 15.01; F99 7.07 14.57 15.97; F102 8.92 15.28 13.84; H105 9.29 18.48 15.30; O106 9.60 14.81 16.39; C107 9.94 15.08 17.58; C108 10.72 14.05 18.33; C109 9.64 16.30 18.21; C110 9.01 17.34 17.56; C111 8.87 18.69 18.17; O112 8.50 17.22 16.36; H113 11.76 14.08 18.00; H114 10.36 13.05 18.07; H115 10.67 14.22 19.40; H116 9.99 16.47 19.22; H117 9.19 18.70 19.21; H118 7.84 19.02 18.10; H119 9.48 19.41 17.62", "the path's end": "Al14 8.91 19.75 13.18; Al17 7.70 15.12 15.13; F37 7.11 16.83 14.74; F79 10.62 17.50 14.97; F95 9.21 19.31 14.93; F99 6.11 14.62 15.18; F102 8.69 15.28 13.63; H105 9.87 18.41 15.04; O106 8.38 13.43 15.39; C107 9.04 12.99 16.39; C108 9.32 11.53 16.41; C109 9.47 13.82 17.44; C110 9.23 15.18 17.46; C111 9.77 16.05 18.54; O112 8.53 15.81 16.56; H113 10.14 11.27 17.07; H114 9.53 11.18 15.40; H115 8.41 11.01 16.74; H116 10.07 13.39 18.22; H117 10.33 15.49 19.28; H118 8.95 16.59 19.01; H119 10.42 16.81 18.08"}, "notes_on_the_results": {"doubts": ["The path's start lies 1.67 eV above the adsorbed complex. No path up to it was converged, so a higher saddle may lie there.", "In the adsorbed complex, from which the barrier counts, the gas is bonded to Al19 and not to the reacting site. It binds there by 2.22 eV in r²SCAN+rVV10, so much of that value may be its release, and not the reaction's own barrier.", "This path leaves the surface 1.23 eV above its lowest form, so its reaction energy, and any rise to its products, overstate what the exchange has to cost."]}, "run_times": ["search for a molecule's low forms with the learned potential OrbMol-v2, 2 runs (2 to 15 atoms): 16 to 105 s each on 8 vCPUs (AMD EPYC).", "search for the step's paths with the learned potential PET-MAD and D3(BJ) (119 atoms): 18,939 s on 16 vCPUs (AMD EPYC).", "r²SCAN+rVV10 relaxation, with the learned potential PET-MAD choosing the steps, 10 runs (104 to 119 atoms): 37 to 170 s each on 16 vCPUs (AMD EPYC, Intel Xeon).", "r²SCAN+rVV10 single point, with a search for lower electronic states, 17 runs (104 to 119 atoms): 44 to 312 s each on 16 vCPUs (AMD EPYC, Intel Xeon, Intel Xeon 6975P-C).", "r²SCAN+rVV10 relaxation of a molecule in the DFT code, with the learned potential PET-MAD choosing the steps, 3 runs (2 to 15 atoms): 15 to 29 s each on 8 vCPUs (AMD EPYC, Intel Xeon).", "r²SCAN+rVV10 single point of a molecule in the DFT code, with a search for lower electronic states, 5 runs (2 to 15 atoms): 14 to 48 s each on 8 vCPUs (AMD EPYC, Intel Xeon).", "r²SCAN+rVV10 search for saddles and their ends in the DFT code, with the learned potential PET-MAD choosing the steps (119 atoms): 16,106 s on 16 vCPUs (Intel Xeon).", "rev-vdW-DF2 single point of a molecule in the DFT code, with a search for lower electronic states, 4 runs (2 to 15 atoms): 14 to 31 s each on 8 vCPUs (AMD EPYC).", "RPBE single point of a molecule in the DFT code, with a search for lower electronic states, 4 runs (2 to 15 atoms): 8 to 18 s each on 8 vCPUs (AMD EPYC).", "HSE06-D3(BJ) single point of a molecule in the DFT code, with a search for lower electronic states, 3 runs (2 to 15 atoms): 13 to 35 s each on 8 vCPUs (AMD EPYC).", "ωB97M-V single point of a molecule in the DFT code, with a search for lower electronic states, 3 runs (2 to 15 atoms): 36 to 111 s each on 8 vCPUs (AMD EPYC).", "rev-vdW-DF2 single point, with a search for lower electronic states, 3 runs (104 to 117 atoms): 31 to 259 s each on 16 vCPUs (AMD EPYC, Intel Xeon).", "RPBE single point, with a search for lower electronic states, 3 runs (104 to 117 atoms): 21 to 96 s each on 16 vCPUs (AMD EPYC, Intel Xeon Platinum 8259CL).", "HSE06-D3(BJ) single point, with a search for lower electronic states, 2 runs (104 to 117 atoms): 155 to 553 s each on 16 vCPUs (AMD EPYC, Intel Xeon).", "ωB97M-V single point, with a search for lower electronic states, 2 runs (104 to 117 atoms): 1,062 to 1,223 s each on 16 vCPUs (Intel Xeon).", "rev-vdW-DF2 single points on 5 structures in the DFT code, with a search for lower electronic states (119 atoms): 219 s on 16 vCPUs (AMD EPYC).", "RPBE single points on 5 structures in the DFT code, with a search for lower electronic states (119 atoms): 142 s on 16 vCPUs (AMD EPYC).", "HSE06-D3(BJ) single points on 5 structures in the DFT code, with a search for lower electronic states (119 atoms): 74 s on one H100.", "ωB97M-V single points on 5 structures in the DFT code, with a search for lower electronic states (119 atoms): 156 s on one H100.", "r²SCAN+rVV10 force constants by finite differences in the DFT code, 6 runs (104 to 119 atoms): 365 to 2,051 s each on 16 vCPUs (AMD EPYC, Intel Xeon).", "r²SCAN+rVV10 force constants by finite differences in the DFT code, 2 runs (2 to 15 atoms): 41 to 205 s each on 8 vCPUs (AMD EPYC).", "search for bound states with the learned potential PET-MAD and D3(BJ) (119 atoms): 487 s on 16 vCPUs (AMD EPYC).", "HSE06-D3(BJ) single point, with a search for lower electronic states (104 atoms): 11 s on one H200.", "ωB97M-V single point, with a search for lower electronic states (104 atoms): 33 s on one H200.", "search for low forms with the learned potential PET-MAD and D3(BJ) (117 atoms): 2,513 s on 16 vCPUs (Intel Xeon).", "r²SCAN+rVV10 relaxation of a molecule in the DFT code, with the learned potential OrbMol-v2 choosing the steps, 2 runs (2 to 15 atoms): 12 to 28 s each on 16 vCPUs (AMD EPYC).", "HSE06-D3(BJ) single point of a molecule in the DFT code, with a search for lower electronic states (15 atoms): 13 s on one H200.", "ωB97M-V single point of a molecule in the DFT code, with a search for lower electronic states (15 atoms): 21 s on one H200."]}